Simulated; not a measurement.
{"formula": "LaPd2Au3", "space_group": "P6/mmm", "property": "Bader charges", "method": {"name": "r²SCAN, with Bader's analysis of the density", "program": "our DFT code", "known_error": "In our tests on over 100 crystals, our DFT code's and VASP's mean charges of an element differed by 0.01 e in the median, and by about 0.3 e at most, in perchlorates, where our DFT code's match a calculation with all the electrons."}, "notes": ["A Bader charge is not an oxidation state: in a salt it's usually smaller, and in an alloy it also counts how the atoms share the space.", "Our own script averages the atoms' charges, and gives any maximum of the density on a bond between two like atoms of a non-metal or metalloid to those atoms.", "Electrons between the atoms, as in an electride, count as an atom's unless the density has a maximum there.", "The values leave out spin–orbit coupling."], "caution": "The crystal's structure or ground state is in some doubt; see the notes after the results.", "values": {"mean_charges_e": {"La": 1.74, "Pd": -0.29, "Au": -0.39}, "mean_basin_volumes_Å3": {"La": 22.0, "Pd": 17.7, "Au": 20.6}}, "structure": {"cell": {"a": 5.484, "c": 4.579}, "sites": [["La", "1a", 0, 0, 0], ["Pd", "2c", "1/3", "2/3", 0], ["Au", "3g", 0.5, 0, 0.5]], "relaxed_in": "r²SCAN", "starting_structure": "a calculated one from the Open Quantum Materials Database"}, "ground_state": {"method": "r²SCAN", "program": "our DFT code", "energy_above_hull_meV_per_atom": 55, "magnetic_order": "none"}, "notes_on_the_results": {"notes": ["The remaining notes are on the crystal's structure and ground state.", "The crystal lies 55 meV per atom above another structure of this formula, one built by analogy with a form of CePt₂Au₃, in space group Imm2."]}, "run_times": {"this_property": ["Our DFT code, r²SCAN single point with Bader charges (6 atoms, 891 k-points): 15 s on 4 vCPUs (AMD EPYC)."]}}